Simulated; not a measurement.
{"formula": "Ti3Cu2Au2", "space_group": "I4/mmm", "property": "orbital make-up of the electronic states", "method": {"name": "r²SCAN, with Löwdin's projections of the states", "program": "our DFT code", "known_error": "In our tests on 61 crystals, our DFT code and VASP agreed within 0.05 eV on a centre and 1 point on a share nine times in ten, but another choice of orbitals often changes a share by 10 to 60% of itself, and typically moves a centre by 0.1 eV, or by 0.3 for an early metal's d and 0.7 for a metal's p."}, "notes": ["Our DFT code projects the states on free atoms' orbitals, made orthogonal by Löwdin's method, and our own script averages over energy, so counts and shares are approximate.", "A shell's centre is the mean energy of the middle 80% of its filled states, over all its element's atoms, and its marks are the means around their 10% and 90% points. Its count includes its share of the bonds, so a formally empty shell has one too.", "Energies are from the Fermi level, and states are counted down to −12 eV, or −17 for Ti 3d. A shell may have gaps between its marks, so its centre is a mean and needn't be a level. Weight in a distant band can pull a mark far out, and the centre too.", "Densities of states are of both spins, and are converged to about 5%, except beside narrow peaks and in dips. Those at the Fermi level are averaged over about 0.1 eV, so beside a steep edge they take in its tail.", "The rest of the states lies in shells that aren't named, such as most elements' outer s, or in no orbital, as between the atoms. Most metals' empty p shells aren't projected on, so their neighbours' counts and shares take in part of that weight.", "These states are calculated without spin–orbit coupling, which would split Au 5d.", "The remaining notes are on the crystal's structure and ground state.", "r²SCAN can give a metal moments that are too large, or that the real one lacks, and can choose the wrong order."], "caution": "The crystal's structure or ground state is in some doubt; see the notes after the results.", "values": {"filled_shells": {"Ti 3d": {"electrons_per_atom": 2.9, "centre_eV": -1.65, "lower_mark_eV": -5.1, "upper_mark_eV": -0.3}, "Cu 3d": {"electrons_per_atom": 9.7, "centre_eV": -3.27, "lower_mark_eV": -4.7, "upper_mark_eV": -2.5}, "Au 5d": {"electrons_per_atom": 9.6, "centre_eV": -5.44, "lower_mark_eV": -6.4, "upper_mark_eV": -3.4}}, "states_at_the_fermi_level_per_eV_per_atom": 0.36, "mean_states_per_eV_per_atom_in_ranges_from_the_fermi_level": {"−1.5 to 0 eV": 0.76, "−0.3 to 0 eV": 0.53, "0 to 0.3 eV": 0.35, "0 to 1.5 eV": 0.9}, "shares_at_the_fermi_level_percent": {"Ti 3d": 66, "Cu 3d": 4, "Au 5d": 3, "the rest": 28}, "states_at_the_fermi_level_per_eV_per_atom_of_its_element": {"Ti 3d": 0.55, "Cu 3d": 0.047, "Au 5d": 0.037}}, "structure": {"cell": {"a": 3.24, "c": 20.338}, "sites": [["Ti", "2a", 0, 0, 0], ["Ti", "4e", 0, 0, 0.2911], ["Cu", "4e", 0, 0, 0.4354], ["Au", "4e", 0, 0, 0.1358]], "relaxed_in": "r²SCAN", "starting_structure": "a calculated one, made by putting other elements into a structure from the Materials Project or the Crystallography Open Database and relaxing it with the learned potential PET-OMat"}, "ground_state": {"method": "r²SCAN", "program": "our DFT code", "energy_above_hull_meV_per_atom": 0, "magnetic_order": "antiferromagnetic", "kind_of_order_is_decided_in_this_method": false}, "notes_on_the_results": {"notes": ["Within 1.5 eV of the Fermi level the density of states, per eV and atom and averaged over about 0.1 eV, is highest (1.70) at the upper end of that range. Within 1.5 eV of the Fermi level it is lowest (0.34) at +0.10 eV.", "The remaining notes are on the crystal's structure and ground state.", "The magnetic order is undecided, since the lowest states are too close to rank with confidence."]}, "run_times": {"this_property": ["Our DFT code, r²SCAN single point with density of states (14 atoms, 363 k-points, 1,600-point k-mesh for the density of states, spin-polarised): 43 s on 16 vCPUs (AMD EPYC)."]}}